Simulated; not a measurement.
{"formula": "GdInI", "space_group": "P-3m1", "property": "magnetic ground state among collinear orders", "method": {"name": "r²SCAN+rVV10", "program": "dft", "known_error": "On compounds whose moments are Gd's in our tests, it told rightly whether a magnet has a net moment or is an antiferromagnet in 74 of 88, and gave a net moment to 14 of the 68 antiferromagnets. Its competing phases and elements may have used any of our builds. Put on one zero, their energies agreed within 0.13 meV per atom in nine of ten, but about one magnetic run in fifty ended in another state."}, "notes": ["The moments are spins alone, and a site's is that within a sphere whose radius is about 0.4 of its atom's shortest bond.", "The values with spin–orbit coupling rest on a further run, with no atom moved and the spins started along c. All the others leave it out."], "caution": "Some of these results are doubtful; see the notes after them.", "structure": {"cell": {"a": 4.495, "c": 11.423}, "sites": [["Gd", "2c", 0, 0, 0.1898], ["In", "2d", "1/3", "2/3", 0.0421], ["I", "2d", "1/3", "2/3", 0.6453]], "relaxed_in": "r²SCAN+rVV10", "starting_structure": "a calculated one, made by putting other elements into a structure from the Materials Project or the Crystallography Open Database and relaxing it with the learned potential PET-OMat"}, "values": {"magnetic_order": "antiferromagnetic", "kind_of_order_is_decided_in_this_method": true, "net_moment_μB_per_formula_unit": 0.0, "site_moments_μB": {"Gd": [7.13, -7.13]}, "with_spin_orbit": {"sizes_of_spin_moments_μB": {"Gd": 7.1}}, "without_it_on_the_same_k_points": {"sizes_of_spin_moments_μB": {"Gd": 7.13}}, "list_of_orders": [{"order": "the ground state's order (spins opposed in none of the Gd–Gd pairs at 4.33 Å, 2/3 at 4.49 Å and all at 7.07 Å)", "energy_meV_per_magnetic_atom": -23}, {"order": "spins opposed in none of the Gd–Gd pairs at 4.33 Å, 2/3 at 4.49 Å and none at 7.07 Å", "energy_meV_per_magnetic_atom": -23}, {"order": "spins opposed in all of the Gd–Gd pairs at 4.33 Å, none at 4.49 Å and none at 7.07 Å", "energy_meV_per_magnetic_atom": -16.1}, {"order": "spins opposed in all of the Gd–Gd pairs at 4.33 Å, none at 4.49 Å and all at 7.07 Å", "energy_meV_per_magnetic_atom": -15.9}, {"order": "parallel spins", "energy_meV_per_magnetic_atom": 0}]}, "ground_state": {"method": "r²SCAN+rVV10", "program": "dft", "energy_above_hull_meV_per_atom": 33}, "notes_on_the_results": {"notes": ["By their coarse meshes of k-points, the list's energies can be several meV off.", "Spins are parallel out to 4.34 Å, and opposed in 2/3 of the Gd–Gd pairs at 4.49 Å and in 2/3 at 6.25 Å. The spins form (011) layers 1.4 to 2.3 Å apart, two up and two down.", "This is the lowest state found from 13 collinear starts. The list's distances and energies, per Gd, are from rougher runs with fewer k-points, on the structure relaxed from parallel spins. With the two compared states relaxed and with the full k-points, this state lies 23 meV per Gd below parallel spins. The list leaves out further states, from −13.0 up.", "By our own fit to the orders' energies, the couplings compete. So a non-collinear order, which this search leaves out, is likely to be lower.", "In r²SCAN+rVV10, a gap as narrow as this crystal's is often half the real one, or less."]}}